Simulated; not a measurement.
{"film": "amorphous As₂Se₃", "gas": "H₂", "method": "Plane-wave PAW DFT in VASP 6.6.1, at Γ, in fixed periodic cells with one neutral molecule or atom of the gas. The learned potential PET-MAD-S 1.6, with D3, proposed the sites and paths, and chose the optimiser's steps. Any structure here was then relaxed on r²SCAN+rVV10's own forces, with a cutoff of 400 eV and VASP's standard PAW datasets for most non-metals. Those settings also gave the vibrations, and leave multiple bonds such as N₂'s about 1% too long. Energies are single points at those structures, with more accurate datasets and a cutoff of 600 eV, in r²SCAN+rVV10, rev-vdW-DF2, PBE0-D3(BJ) and r²SCAN. The last lacks long-range dispersion, and any of them may prefer another site or path than the first's. Spin is assumed to be absent. Energies have no zero-point or thermal term, unless they say so.", "cells": "The film is modelled by 6 periodic cells, with no surface, which were chosen from 10 for a low energy and a wide gap. First a learned NEP potential quenched them from the melt at a median of about 0.5 K/ps under 0.3 GPa, and the learned PET-MAD-S 1.6 annealed those. r²SCAN, in an earlier build of our DFT code, then aged each by keeping whichever of over 100 local disturbances lowered it, and r²SCAN+rVV10 relaxed it to zero stress. This case tried 5 of them, with their atoms relaxed again in VASP.", "check_against_measurements": "This case has no verdict of its own. r²SCAN+rVV10's medians, with zero-point energy, were compared with measurements by marks that were set beforehand. For He, Ne, H₂, O₂, Ar and N₂ in plain, melt-quenched amorphous SiO₂ they're 0.07 eV from silica glass's heats of solution on average, and five bind too strongly. That passes the mark of 0.1 eV, but is 64% of their mean size, so it shows little more than that they're small. SiO₂ of ordinary density that was built by bond switching does the same.", "known_errors": "These are in r²SCAN+rVV10, with percentages of the values' mean size. A case's cells scatter by 0.12 eV (33%) on average, as a standard deviation, so a median of five is itself rough. In cells of 22 films, nearly all of light elements, eight k-points, relaxing at the final settings, or single points in a second code (our DFT code) each moved the value by at most 0.006 eV (under 2%) on average, as did eight copies of the cell with one molecule, in the learned potential. A harder search from another seed found a site more than 0.05 eV lower in 1 of 30 cells, by 0.38 eV (57% of that one).", "film_alone": {"atoms_in_a_cell": {"As": 42, "Se": 63}, "density_g_per_cm3": 4.41, "median_gap_at_Γ_eV": {"r²SCAN+rVV10": 1.4, "rev-vdW-DF2": 1.16, "PBE0-D3(BJ)": 2.58, "r²SCAN": 1.42}}, "definitions": "A cell's energy of solution is that of moving one molecule or atom from the vacuum to the lowest site found in that cell, and is negative where it binds. The gas has to stay whole, with no new covalent bond, though it may bind to a metal's ion, and H₂O, NH₃, HF and H₂ to any cation. The potential relaxed it from dozens of starts in each cell, and r²SCAN+rVV10 from the lowest few of those. A real film also has rare sites that cells so small lack, which could hold the first of a gas more tightly. The gas's vibrations are harmonic, with the film held. One whose force constant is negative or under 0.05 eV/Å² is listed as soft, and is raised to that wherever it's used. The film's strain energy is that of its atoms as they stand, with the gas taken away, minus the relaxed film's. Two of the film's atoms count as bonded up to 0.33 Å beyond their covalent radii's sum, but not a metal to a metal, Si or Ge, nor two cations that only share an edge. A bond is listed as broken or made only if their distance also changes by more than 0.5 Å.", "cells_with_a_value": 5, "free_gas_in_r²SCAN+rVV10": {"bonds_Å": [0.742], "wavenumbers_per_cm": [4400]}, "median_energy_of_solution_eV": {"r²SCAN+rVV10": -0.07, "rev-vdW-DF2": -0.07, "PBE0-D3(BJ)": -0.14, "r²SCAN": 0.02}, "methods_with_dispersion_agree": {"on_the_sign": true, "spread_eV": 0.07, "as_a_percent_of_r²SCAN+rVV10's": 100}, "r²SCAN+rVV10's_median_with_the_gas's_zero-point_energy_eV": -0.01, "by_cell": {"cell 1": {"energy_above_the_free_gas_eV": {"r²SCAN+rVV10": -0.07, "rev-vdW-DF2": -0.07, "PBE0-D3(BJ)": -0.14, "r²SCAN": 0.02}, "r²SCAN+rVV10": {"zero-point_energy_above_the_free_gas's_eV": 0.06, "gas's_wavenumbers_per_cm": [140, 190, 220, 280, 310, 4280], "gas's_bonds_Å": [0.75], "nearest_contacts_Å": "H···As 3.01, H···As 3.03, H···Se 3.05, H···As 3.24, H···Se 3.51, H···Se 3.72", "gas's_Bader_charge": -0.03, "from_its_centre_to_the_untouched_film's_nearest_atom_Å": 3.09, "film's_largest_move_Å": "Se 0.33", "film's_strain_energy_eV": 0.02, "film's_bonds_changed": "none", "gas's_atoms_from_its_centre_Å": "H 0.36 -0.09 -0.01; H -0.36 0.09 0.01", "film's_atoms_within_4_Å_of_that_centre": "As 1.03 -1.27 -2.73; As 1.66 -2.08 1.84; As -0.23 3.31 -0.32; Se -3.11 1.03 0.93; Se 1.61 1.01 -3.11; Se -0.87 -3.49 -0.89; As -0.73 -2.69 2.51; Se 1.98 1.80 2.87"}}, "cell 2": {"energy_above_the_free_gas_eV": {"r²SCAN+rVV10": -0.07, "rev-vdW-DF2": -0.07, "PBE0-D3(BJ)": -0.12, "r²SCAN": 0.02}, "r²SCAN+rVV10": {"zero-point_energy_above_the_free_gas's_eV": 0.07, "gas's_wavenumbers_per_cm": [130, 170, 220, 310, 350, 4310], "gas's_bonds_Å": [0.749], "nearest_contacts_Å": "H···Se 3.00, H···Se 3.07, H···As 3.19, H···Se 3.22, H···Se 3.28, H···Se 3.33", "gas's_Bader_charge": -0.02, "from_its_centre_to_the_untouched_film's_nearest_atom_Å": 3.0, "film's_largest_move_Å": "Se 0.10", "film's_strain_energy_eV": 0.01, "film's_bonds_changed": "none", "gas's_atoms_from_its_centre_Å": "H 0.01 -0.19 -0.32; H -0.01 0.19 0.32", "film's_atoms_within_4_Å_of_that_centre": "Se 3.02 -0.17 0.65; As -3.16 -0.53 -0.25; Se -1.11 0.18 -3.08; Se -2.79 1.82 -0.28; Se -2.47 -0.93 2.07; Se 0.81 -2.53 2.06; Se -0.31 0.79 3.79; Se 2.51 -2.76 -1.38"}}, "cell 3": {"energy_above_the_free_gas_eV": {"r²SCAN+rVV10": -0.05, "rev-vdW-DF2": -0.04, "PBE0-D3(BJ)": -0.13, "r²SCAN": 0.04}, "r²SCAN+rVV10": {"zero-point_energy_above_the_free_gas's_eV": 0.07, "gas's_wavenumbers_per_cm": [180, 210, 240, 270, 350, 4280], "gas's_bonds_Å": [0.75], "nearest_contacts_Å": "H···Se 2.87, H···Se 2.92, H···As 3.12, H···As 3.16, H···Se 3.24, H···Se 3.28", "gas's_Bader_charge": -0.02, "from_its_centre_to_the_untouched_film's_nearest_atom_Å": 2.9, "film's_largest_move_Å": "Se 0.40", "film's_strain_energy_eV": 0.02, "film's_bonds_changed": "none", "gas's_atoms_from_its_centre_Å": "H -0.19 0.30 -0.12; H 0.19 -0.30 0.12", "film's_atoms_within_4_Å_of_that_centre": "As 0.42 1.64 2.62; Se -0.82 2.90 0.90; As -2.59 -1.76 0.32; Se 1.40 -2.95 0.18; Se 1.45 -0.59 -2.90; Se -3.37 0.45 0.94; Se -2.06 1.96 -2.18; As 2.45 2.66 -0.35; Se -2.64 -1.75 -2.16"}}, "cell 4": {"energy_above_the_free_gas_eV": {"r²SCAN+rVV10": -0.11, "rev-vdW-DF2": -0.11, "PBE0-D3(BJ)": -0.16, "r²SCAN": -0.02}, "r²SCAN+rVV10": {"zero-point_energy_above_the_free_gas's_eV": 0.06, "gas's_wavenumbers_per_cm": ["soft", 180, 210, 260, 290, 4300], "gas's_bonds_Å": [0.749], "nearest_contacts_Å": "H···As 3.14, H···As 3.21, H···Se 3.24, H···As 3.35, H···Se 3.37, H···Se 3.47", "gas's_Bader_charge": -0.02, "from_its_centre_to_the_untouched_film's_nearest_atom_Å": 3.15, "film's_largest_move_Å": "Se 0.09", "film's_strain_energy_eV": 0.0, "film's_bonds_changed": "none", "gas's_atoms_from_its_centre_Å": "H 0.09 0.12 0.34; H -0.09 -0.12 -0.34", "film's_atoms_within_4_Å_of_that_centre": "As -0.25 -3.02 1.03; As -0.05 3.14 -1.11; As 0.87 -1.74 -2.86; Se 1.76 1.99 2.40; Se -1.47 -3.09 -1.10; Se 2.09 -3.03 0.35; Se -1.64 0.83 -3.30; As 3.45 1.83 0.57"}}, "cell 5": {"energy_above_the_free_gas_eV": {"r²SCAN+rVV10": -0.09, "rev-vdW-DF2": -0.09, "PBE0-D3(BJ)": -0.14, "r²SCAN": -0.01}, "r²SCAN+rVV10": {"zero-point_energy_above_the_free_gas's_eV": 0.07, "gas's_wavenumbers_per_cm": [150, 200, 250, 290, 330, 4270], "gas's_bonds_Å": [0.75], "nearest_contacts_Å": "H···Se 2.98, H···As 3.14, H···As 3.16, H···Se 3.19, H···Se 3.21, H···As 3.27", "gas's_Bader_charge": -0.03, "from_its_centre_to_the_untouched_film's_nearest_atom_Å": 3.09, "film's_largest_move_Å": "Se 0.32", "film's_strain_energy_eV": 0.02, "film's_bonds_changed": "none", "gas's_atoms_from_its_centre_Å": "H -0.22 -0.27 0.13; H 0.22 0.27 -0.13", "film's_atoms_within_4_Å_of_that_centre": "As -1.63 1.07 -2.53; Se -1.05 -2.95 1.16; As 1.91 1.93 1.95; As -1.68 2.67 1.15; Se 1.68 0.34 -2.99; Se 0.54 3.37 0.55; As 0.44 -3.35 -0.75; Se 2.42 -2.76 0.48; Se 3.38 1.93 0.05; Se -2.81 2.53 -0.99; Se -3.57 -1.06 -1.24"}}}, "run_times": ["r²SCAN+rVV10 relaxation and vibrations of the free gas, in VASP (2 atoms): 198 s on 16 vCPUs (AMD EPYC).", "single points in r²SCAN+rVV10, then rev-vdW-DF2, then r²SCAN, then PBE0-D3(BJ), in VASP, 16 runs (2 to 107 atoms): 162 to 9,705 s each on 16 vCPUs (AMD EPYC, Intel Xeon).", "r²SCAN+rVV10 relaxation of the film alone, in VASP, 11 runs (105 atoms): 511 to 1,605 s each on 16 vCPUs (AMD EPYC, Intel Xeon).", "the search for sites and paths with the learned potential PET-MAD-S 1.6, 5 runs (107 atoms): 5,394 to 9,309 s each on 16 vCPUs (AMD EPYC).", "r²SCAN+rVV10 relaxation of the gas at a site, in VASP, 20 runs (107 atoms): 433 to 1,339 s each on 16 vCPUs (AMD EPYC, Intel Xeon).", "r²SCAN+rVV10 search for the saddle at a top, in VASP, 71 runs (107 atoms): 705 to 11,545 s each on 16 vCPUs (AMD EPYC, Intel Xeon).", "r²SCAN+rVV10 relaxations from both sides of the highest top, in VASP, 5 runs (107 atoms): 1,824 to 3,912 s each on 16 vCPUs (AMD EPYC, Intel Xeon).", "single points in r²SCAN+rVV10, in VASP, 10 runs (105 atoms): 720 to 1,930 s each on 16 vCPUs (AMD EPYC).", "r²SCAN+rVV10 vibrations of the gas in the held film, in VASP, 10 runs (107 atoms): 1,125 to 2,231 s each on 16 vCPUs (AMD EPYC, Intel Xeon)."]}